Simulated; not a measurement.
{"formula": "LaCu2Al2", "space_group": "I4/mmm", "property": "orbital make-up of the electronic states", "method": {"name": "r²SCAN, with Löwdin's projections of the states", "program": "our DFT code", "known_error": "In our tests on 61 crystals, our DFT code and VASP agreed within 0.05 eV on a centre and 1 point on a share nine times in ten, but another choice of orbitals often changes a share by 10 to 60% of itself, and typically moves a centre by 0.1 eV, or by 0.3 for an early metal's d and 0.7 for a metal's p."}, "notes": ["Our DFT code projects the states on free atoms' orbitals, made orthogonal by Löwdin's method, and our own script averages over energy, so counts and shares are approximate.", "A shell's centre is the mean energy of the middle 80% of its filled states, over all its element's atoms, and its marks are the means around their 10% and 90% points. Its count includes its share of the bonds, so a formally empty shell has one too.", "Energies are from the Fermi level, and states are counted down to −12 eV, or −17 for La 5d and Al 3p. A shell may have gaps between its marks, so its centre is a mean and needn't be a level. Weight in a distant band can pull a mark far out, and the centre too.", "Densities of states are of both spins, and are converged to about 5%, except beside narrow peaks and in dips. Those at the Fermi level are averaged over about 0.1 eV, so beside a steep edge they take in its tail.", "The rest of the states lies in shells that aren't named, such as most elements' outer s, or in no orbital, as between the atoms. Most metals' empty p shells aren't projected on, so their neighbours' counts and shares take in part of that weight.", "The d shell of La is wide enough to take in part of the neighbours' states, so its weight in the filled states and at the Fermi level can be too high.", "The f shell of La is empty in the free atom, so its count is mixed in from other states, and its weight in the filled states and at the Fermi level depends much on the projection."], "structure": {"cell": {"a": 4.396, "c": 9.81}, "sites": [["La", "2a", 0, 0, 0], ["Cu", "4d", 0, 0.5, 0.25], ["Al", "4e", 0, 0, 0.3652]], "relaxed_in": "r²SCAN", "starting_structure": "a calculated one from the Alexandria database"}, "values": {"filled_shells": {"La 5d": {"electrons_per_atom": 2.3, "centre_eV": -2.01, "lower_mark_eV": -5.8, "upper_mark_eV": -0.2}, "La 4f": {"electrons_per_atom": 0.1, "centre_eV": -1.74, "lower_mark_eV": -4.3, "upper_mark_eV": -0.2}, "Cu 3d": {"electrons_per_atom": 9.7, "centre_eV": -3.26, "lower_mark_eV": -3.9, "upper_mark_eV": -2.5}, "Al 3p": {"electrons_per_atom": 2.5, "centre_eV": -2.37, "lower_mark_eV": -6.4, "upper_mark_eV": -0.3}}, "states_at_the_fermi_level_per_eV_per_atom": 0.57, "mean_states_per_eV_per_atom_in_ranges_from_the_fermi_level": {"−1.5 to 0 eV": 0.6, "−0.3 to 0 eV": 0.77, "0 to 0.3 eV": 0.48, "0 to 1.5 eV": 0.35}, "shares_at_the_fermi_level_percent": {"Al 3p": 39, "La 5d": 37, "Cu 3d": 8, "La 4f": 3, "the rest": 13}, "states_at_the_fermi_level_per_eV_per_atom_of_its_element": {"La 5d": 1.05, "La 4f": 0.079, "Cu 3d": 0.11, "Al 3p": 0.56}}, "ground_state": {"method": "r²SCAN", "program": "our DFT code", "energy_above_hull_meV_per_atom": 66, "magnetic_order": "none"}, "notes_on_the_results": {"notes": ["Within 1.5 eV of the Fermi level the density of states, per eV and atom and averaged over about 0.1 eV, is highest (0.92) at −0.30 eV. It stays above half of that from −0.72 to +0.18 eV. Within 1.5 eV of the Fermi level it is lowest (0.21) at +1.35 eV.", "The remaining notes are on the crystal's structure and ground state.", "Another structure of this formula, one from Alexandria in space group I4/mmm too but with its atoms arranged differently, lies 47 meV per atom below the crystal."]}, "run_times": {"this_property": ["Our DFT code, r²SCAN single point with density of states (5 atoms, 9×9×9 k-mesh, 16×16×16 k-mesh for the density of states): 50 s on 4 vCPUs (Intel Xeon)."]}}